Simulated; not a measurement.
{"formula": "ScCo3B2", "space_group": "P6/mmm", "property": "surface energy and work function", "of": {"face": "(1 1 -2 0)", "terminations": ["2 Co, with ScCoB2 at 1.23 Å beneath it as cut", "ScCoB2, with 2 Co at 1.23 Å beneath it as cut"]}, "method": {"name": "r²SCAN on a slab", "program": "dft", "known_error": "In our r²SCAN tests on four faces of Fe and Ni, work functions were 0.25 to 1.0 eV too low, and Fe's mean surface energy matched measurement; other magnets' are untested."}, "notes": ["Those differ slightly, which adds to the error of any difference between the runs, and can by itself fail a check.", "The slab was started in the crystal's magnetic order, and no other was tried at the face.", "The surface stress is rough: in our test on one face of a metal, it went from 0.8 to 1.9 N/m with the mesh and the thickness.", "The moments are sizes, for each element's outermost atoms, however deep those lie. Each is within a sphere whose radius is about 0.4 of its atom's shortest bond, so a change in that bond at the face changes the value by that alone.", "The cut breaks 32.5 Sc–Co (2.85 Å), 16.2 Co–B (2.02 Å), 16.2 Co–Co (2.46 Å) and 16.2 Sc–B (2.83 to 2.85 Å) bonds per nm², for the two new faces together.", "The slab's two sides differ, so its energy and stress are their means, and any pair of numbers is in the order of the terminations.", "The slab is bare and stoichiometric. A learned potential (PET-OMat) chose its cut and starting positions, from which r²SCAN relaxed it, with its middle held. A reconstruction may have been missed, and no other thickness was tried.", "The remaining notes are on the crystal's structure and ground state.", "r²SCAN puts the magnetic metals Cr, Fe and Co too low in energy beside many of their compounds, so one that has been made can seem unstable, most of all where that element is among its competing phases.", "r²SCAN can give a metal moments that are too large, or that the real one lacks, and can choose the wrong order."], "values": {"mean_surface_energy_J_per_m2": 2.86, "work_function_eV": [4.21, 3.58], "mean_tensile_surface_stress_averaged_over_directions_N_per_m": -1.2, "outer_atoms_move_out_from_slab_middle_A": [{"Co": -0.05}, {"Sc": -0.32, "B": {"least": -0.6, "greatest": -0.29}, "Co": -0.21}], "moment_within_spheres_of_topmost_atoms_μB": [{"Co": 1.19}, {"Co": 0.85}], "their_moment_within_spheres_in_the_crystal_μB": [{"Co": 0.55}, {"Co": 0.53}]}, "structure": {"cell": {"a": 4.917, "c": 2.892}, "sites": [["Sc", "1a", 0, 0, 0], ["Co", "3g", 0.5, 0, 0.5], ["B", "2c", "1/3", "2/3", 0]], "relaxed_in": "r²SCAN", "starting_structure": "a measured one from the Crystallography Open Database", "slab": {"atoms": 72, "thickness_A": 14.7, "surface_cell": {"a": 5.78, "b": 8.52, "gamma": 90.0}}}, "ground_state": {"method": "r²SCAN", "program": "dft", "energy_above_hull_meV_per_atom": 7, "magnetic_order": "antiferromagnetic"}, "notes_on_the_results": {"notes": ["Relaxing forms new B–B bonds of 1.79 Å, and doubles the face's cell."]}, "run_times": {"this_property": ["The learned potential PET-OMat, first guess at the structure, which DFT may not use (12 atoms): 9 s on 4 vCPUs (Intel Xeon).", "The learned potential PET-OMat, screening and relaxations of candidate slabs, 4 runs: from 64 s (at most 96 atoms, 1 face) to 3.8 min (at most 96 atoms, 10 faces) on 16 vCPUs, summing to 7.6 min.", "r²SCAN relaxation in a fixed cell, 2 runs (48 atoms, spin-polarised, cell with vacuum): 4.1 min (40 k-points, 5 steps) and 5.4 min (56 k-points, 6 steps) on 16 vCPUs (AMD EPYC).", "r²SCAN single point, 7 runs (spin-polarised): from 35 s (12 atoms, 1,771 k-points) to 5.5 min (48 atoms, 110 k-points, cell with vacuum) on 16 vCPUs (AMD EPYC), summing to 21 min.", "r²SCAN relaxation in a fixed cell, 2 runs (spin-polarised, cell with vacuum): 35 min (48 atoms, 40 k-points, 8 steps) and 88 min (72 atoms, 35 k-points, 7 steps) on 16 vCPUs (AMD EPYC).", "Together these used 43 vCPU-hours.", "These runs were for 4 cuts of its faces together."]}}